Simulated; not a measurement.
{"formula": "YCo2SiP", "space_group": "I4mm", "property": "magnetic moments under pressure", "method": {"name": "r²SCAN, from cells of slightly less and more volume with the shape and atoms relaxed, at 0 K", "program": "dft", "known_error": "In our tests of r²SCAN on three strongly magnetic metals, the net moment's fall with pressure was within 12% of the measured one in two of them, but three times too small in YFe₂, and in 29 crystals whose d ln m/d ln V was 1 or more, another meta-GGA found no magnetic order in half, and typically differed by a factor of two in the rest."}, "notes": ["The remaining notes are on the crystal's structure and ground state.", "r²SCAN puts the magnetic metals Cr, Fe and Co too low in energy beside many of their compounds, so one that has been made can seem unstable, most of all where that element is among its competing phases.", "r²SCAN can give a metal moments that are too large, or that the real one lacks, and can choose the wrong order."], "values": {"log_moment_slope_with_log_volume": 1.52, "hydrostatic_bulk_modulus_GPa": 154}, "structure": {"cell": {"a": 3.881, "c": 9.376}, "sites": [["Y", "2a", 0, 0, 0], ["Co", "4b", 0, 0.5, 0.2459], ["Si", "2a", 0, 0, 0.3689], ["P", "2a", 0, 0, 0.6295]], "relaxed_in": "r²SCAN", "starting_structure": "a calculated one from the Open Quantum Materials Database"}, "ground_state": {"method": "r²SCAN", "program": "dft", "energy_above_hull_meV_per_atom": 16, "magnetic_order": "ferromagnetic"}, "notes_on_the_results": {"notes": ["With 2% less and more volume (steps of 0.02 in ln V), and the shape and atoms relaxed, in the same magnetic order, the pressure changes by +3.23 and −2.93 GPa, which is a bulk modulus of 154 GPa. Each 1% of volume changes a by 0.33% and c by 0.34%.", "The integral of the spin density's size, which is 0.35 μB per atom, changes by −3.01% when squeezed and by +3.07% when stretched, so d ln m/d ln V is 1.52. The net moment changes by −0.040 and +0.043 μB per formula unit."]}, "run_times": {"this_property": ["r²SCAN relaxation in a fixed cell, 5 runs (5 atoms, 1,600 k-points, spin-polarised): from 16 s (2 steps) to 36 s (3 steps) on 16 vCPUs, summing to 1.9 min."]}}